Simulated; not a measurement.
{"property": "XPS core-level shifts at a defect", "host": "zinc-blende GaAs", "formula": "GaAs", "space_group": "F-43m", "defect": "O on a site of As next to Sn on a site of Ga", "symbol": "O_As–Sn_Ga(0)", "charge": 0, "series": ["Core-level shifts of O in zinc-blende GaAs", "Core-level shifts of Sn in zinc-blende GaAs", "Core-level shifts of the host's atoms around a guest on a site of As next to Sn on a site of Ga in zinc-blende GaAs"], "method": "Every value is calculated by DFT, and not measured, in the plane-wave PAW program VASP 6.6.1. The cell has 216 sites, on a lattice from r²SCAN in our DFT code, with one mean-value k-point, a cutoff of 410 eV, a finer grid for the density than usual and the PAW files As_GW, Ga_GW, O and Sn_d. The start is the lowest state of this charge in an earlier search of many sites, shapes and spins, in r²SCAN and HSE06. Its relaxation is in the meta-GGA r²SCAN, as a closed shell. That state's bonds, charges and core levels are used to choose at most three atoms, within 5.5 Å of the defect. On that structure, r²SCAN, the screened hybrid HSE06 and the GGA PBEsol give each one's binding energy as the difference of two total energies (ΔSCF), without and with a whole core hole. Its electron leaves the cell, the valence electrons relax, and the atoms and the other core electrons are held. The hole has no spin, and there is no spin–orbit coupling. Such an energy holds a constant of the PAW file, so only its shift is given, from a reference in the same supercell. Our own code aligns each cell with the perfect one by its far atoms' core levels, and takes out the potential of a charged defect's images, as Kumagai and Oba's point charges (Phys. Rev. B 89, 195205) in the crystal's calculated static permittivity. Bader charges are from critic2, with the smooth valence density summed in the whole density's basins, so they can differ from all-electron ones. The warm-ups start from neutral atoms' density, which in a charged cell draws a harmless warning from VASP's mixer (BRMIX).", "definitions": "A positive shift is to a higher binding energy. It's that between two peaks of one sample, with one Fermi level, in the limit of few defects. A defect that moves the Fermi level also moves all the peaks together, which isn't counted. A charged defect's own potential is counted, with no screening by free carriers or by a nearby defect of the other sign. The initial-state part is from the Kohn–Sham core level in the ground state, and the screening part is the rest, which is negative where the electrons screen the hole better than at the reference. The final state is the one that an SCF with a closed shell reached, and there are no satellites, widths or intensities. Few atoms lie beside a dilute defect, so a shift doesn't show that its peak could be seen. A small v is a vacancy.", "lab_check": "This method missed its lab check, whose mark was a mean miss of 25%. On 36 shifts of a host's atom with one or two known bonds changed, r²SCAN's mean miss was 0.63 eV, or 56% of the measured shifts' mean size (59% in HSE06 and 52% in PBEsol). Of the 34 that were measured at 0.3 eV or more, it gave 33 the right sign and 1 almost no shift, but it gave the smaller shift of Si–H in silicon the wrong sign. All are lines of O, C, Si, Ge or As, so no metal's line was checked, and none was measured at a lone defect in a bulk crystal. They are of the same bond at a surface, at an interface or in a film, where its strain, screening and charge differ. Our shift was too large in 13 of the 14 where our defect was charged (mostly O–H), and too small in 15 of the 22 where it was neutral. On 6 shifts between two forms of a guest, mostly in heavily doped or implanted samples, r²SCAN's mean miss was 2.55 eV (89%), with every sign right. Most of that miss is from two shifts in SiO₂ between forms of opposite charge, which it made about 2.5 times too large.", "known_error": "In our tests in r²SCAN, a cell about twice as large moved 35 shifts at 16 charged defects by a mean 0.02 eV (1.5% of their mean size) and at most 0.08, and 12 shifts at 6 neutral ones by a mean 0.04 eV (6%) and at most 0.15, at a deep defect in silicon. A cutoff of 600 eV with harder PAW files for the light elements moved 20 shifts by a mean 0.01 eV (0.7%). Like atoms' core levels in the perfect cells differ by up to 0.04 eV, and mostly by under 0.01, so a shift of under 0.1 eV means little. Searching 61 defects again, with three times the random moves, found a lower state at 7 of their 183 stable charges (4%).", "notes": ["With one k-point, atoms that should be alike beside a deep defect in silicon can differ in their places and shifts, and the most shifted of them is the one given. This host's narrow gap probably gives it the same error.", "This PAW file for As freezes the shallow 3d shell that holds the hole, which can put its shifts off, above all beside O or F. "], "lines": [{"line": "O 1s", "atom": "O1", "which": "the defect's own O", "neighbours_in_r²SCAN": "3 Ga at 2.00 Å", "Bader_charge_in_r²SCAN_e": -1.18, "against": "the line of O_As(+1) in the same crystal", "note": "With the hole in the reference the far atoms feel only part of the charge that they do of a hole in the perfect crystal (73% in PBEsol). So some charge may have fallen towards that hole, or another final state may lie close by, and this shift is less sure.", "shift_eV": {"r²SCAN": -0.57, "HSE06": -0.59, "PBEsol": -0.5}, "agreement_between_methods": "The three methods agree on the sign. They span 0.09 eV, or 16% of their mean size.", "parts_in_r²SCAN_eV": {"initial_state": -0.59, "screening": 0.02}, "alignment_and_images_included_in_r²SCAN_eV": -0.14, "reference_sites_in_r²SCAN": [{"neighbours": "3 Ga at 2.02 Å", "Bader_charge_e": -1.17}], "shift_in_r²SCAN_in_a_cell_of_440_sites_eV": -0.6}, {"line": "Sn 3d", "atom": "Sn2", "which": "the defect's own Sn", "neighbours_in_r²SCAN": "3 As at 2.67 Å and 1 O at 2.99 Å", "Bader_charge_in_r²SCAN_e": 0.59, "against": "the line of Sn_Ga(+1) in the same crystal", "shift_eV": {"r²SCAN": -1.18, "HSE06": -1.18, "PBEsol": -1.05}, "agreement_between_methods": "The three methods agree on the sign. They span 0.13 eV, or 11% of their mean size.", "parts_in_r²SCAN_eV": {"initial_state": -1.19, "screening": 0.01}, "alignment_and_images_included_in_r²SCAN_eV": -0.2, "reference_sites_in_r²SCAN": [{"neighbours": "4 As at 2.60 Å", "Bader_charge_e": 0.81}], "shift_in_r²SCAN_in_a_cell_of_440_sites_eV": -1.19}, {"line": "As 3d", "atom": "As8", "which": "the As whose bonds the defect changes most, or one of several such, which is on or near a site of its own, 2.7 Å from the nearest part of the defect", "neighbours_in_r²SCAN": "3 Ga at 2.43 to 2.44 Å and 1 Sn at 2.67 Å", "Bader_charge_in_r²SCAN_e": -0.7, "against": "the line of As in the perfect crystal", "shift_eV": {"r²SCAN": -0.16, "HSE06": -0.17, "PBEsol": -0.14}, "agreement_between_methods": "The three methods agree on the sign. They span 0.03 eV, or 19% of their mean size.", "parts_in_r²SCAN_eV": {"initial_state": -0.1, "screening": -0.06}, "alignment_and_images_included_in_r²SCAN_eV": 0.0, "reference_sites_in_r²SCAN": [{"neighbours": "4 Ga at 2.45 Å", "Bader_charge_e": -0.67}], "shift_in_r²SCAN_in_a_cell_of_440_sites_eV": -0.16}], "structure_in_r²SCAN": {"shape": "One O lies 0.88 Å from a 4-fold site of As, with 3 Ga at 2.00 Å. One Sn lies 0.35 Å from a 4-fold site of Ga, with 3 As at 2.67 Å and 1 O at 2.99 Å. Those two atoms are 2.99 Å apart.", "largest_force_eV_per_Å": 0.03, "triplet_above_the_closed_shell_at_this_structure_and_k_point_eV": 1.48, "nearest_and_most_shifted_atoms": {"columns": "atom, x, y and z (Å from the defect's middle), Bader charge (e), and initial-state shift (eV; As 3d, Ga 2p, O 1s and Sn 3d) from its own site in the perfect crystal, or for one of the defect's own atoms from its reference. The initial-state shifts of Ga are rough here, with the d shell frozen, which has moved them by up to 0.6 eV, or more than their size", "rows": ["O1 0.862 -0.863 -0.862 -1.18 -0.59", "Sn2 -0.862 0.863 0.862 +0.59 -1.19", "Ga3 1.695 -1.695 0.751 +0.91 +0.52", "Ga4 1.693 0.751 -1.695 +0.90 +0.51", "Ga5 -0.752 -1.694 -1.695 +0.90 +0.51", "As6 0.319 2.556 2.550 -0.70 -0.09", "As7 -2.555 -0.319 2.550 -0.70 -0.09", "As8 -2.554 2.554 -0.321 -0.70 -0.10", "As9 0.404 -3.213 -3.214 -0.66 -0.02", "As10 3.212 -0.404 -3.213 -0.66 -0.02", "As11 3.215 -3.215 -0.404 -0.66 -0.03", "As12 0.348 -3.078 2.363 -0.67 +0.08", "As13 3.078 -0.348 2.363 -0.67 +0.08", "As14 -2.367 -3.077 -0.351 -0.67 +0.08", "As15 3.076 2.367 -0.352 -0.67 +0.08", "As16 -2.367 -0.352 -3.080 -0.67 +0.07", "Ga17 -1.106 3.945 3.944 +0.67 -0.10", "Ga18 -3.945 1.107 3.944 +0.67 -0.10", "Ga19 -3.946 3.946 1.104 +0.67 -0.09"]}, "references": {"O_As(+1)": "One O lies 0.49 Å from a 4-fold site of As, with 3 Ga at 2.02 Å.", "Sn_Ga(+1)": "One Sn lies on a 4-fold site of Ga, with 4 As at 2.60 Å."}, "primitive_cell_Å": ["2.8340 -2.8341 0.0000", "-2.8340 0.0000 -2.8340", "2.8340 2.8341 0.0000"], "supercell_matrix": [[3, 6, 3], [3, 0, 3], [3, 0, -3]], "nearest_image_Å": 17}, "run_times": ["r²SCAN relaxation in VASP, with core levels and a triplet's single point, 3 runs (216 atoms): 1,182 to 3,541 s each on 16 vCPUs (AMD EPYC).", "r²SCAN relaxation of the perfect cell in VASP, with core levels (216 atoms): 655 s on 16 vCPUs (AMD EPYC).", "r²SCAN single point in VASP, and its Bader charges in critic2, 4 runs (216 atoms): 820 to 1,598 s each on 16 vCPUs (AMD EPYC).", "r²SCAN single points without a core hole and with each, in VASP, from a semilocal warm-up, 4 runs (216 atoms): 981 to 2,148 s each on 16 vCPUs (AMD EPYC, Intel Xeon).", "HSE06 single point without a core hole, in VASP, from a semilocal warm-up, 4 runs (216 atoms): 1,531 to 3,657 s each on 16 vCPUs (AMD EPYC, Intel Xeon).", "HSE06 single point with a core hole, in VASP, from a semilocal warm-up, 6 runs (216 atoms): 1,785 to 3,080 s each on 16 vCPUs (AMD EPYC, Intel Xeon).", "PBEsol single points without a core hole and with each, in VASP, from a semilocal warm-up, 4 runs (216 atoms): 412 to 858 s each on 16 vCPUs (AMD EPYC, Intel Xeon).", "PBEsol single point without a core hole, in VASP, from a semilocal warm-up (216 atoms): 140 s on 16 vCPUs (Intel Xeon).", "r²SCAN relaxation in VASP, with core levels and a triplet's single point, 3 runs (440 atoms): 4,449 to 11,539 s each on 32 vCPUs (AMD EPYC, Intel Xeon).", "r²SCAN relaxation of the perfect cell in VASP, with core levels (440 atoms): 1,976 s on 32 vCPUs (AMD EPYC).", "r²SCAN single points without a core hole and with each, in VASP, from a semilocal warm-up, 4 runs (440 atoms): 4,161 to 7,023 s each on 32 vCPUs (AMD EPYC, Intel Xeon)."]}